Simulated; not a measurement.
{"formula": "RuTe2", "space_group": "Pa-3", "property": "point defect", "of": {"defect": "Sb on Te's site"}, "method": {"name": "r²SCAN supercell at one k-point, searched from several starting structures in PBEsol, corrected for its size, and set against HSE06's band edges", "program": "VASP 6.6.1, with our DFT code for the band edges and the permittivity, and pydefect 0.10.1 for the correction", "known_error": "Twenty-four acceptors' levels were 0.26 eV from measured ones on average, and mostly too deep; formation energies were 0.5 eV off for Schottky and Frenkel pairs, nearly all in halides, and a like calculation of neutral oxygen vacancies was 0.8 eV off."}, "notes": ["Charges from +1 to −1 were calculated, in a supercell of 48 atoms whose images lie 11.2 Å apart. There, at one mean-value k-point, away from Γ, VASP relaxed eight defect structures with PBEsol, and then, with r²SCAN, the best at each charge that the defect held. A relaxation stops, often at its first step in the second functional, once it is predicted to gain under 4 meV more in the first or 8 meV in the second, and that gain is counted. One that runs out of steps may have up to 50 meV left. The size correction (after Kumagai and Oba) uses a static permittivity of 23, from our DFT code's perturbation theory with r²SCAN. That functional gives this crystal a direct gap of only 0.51 eV, so the permittivity is a rough one, from a coarse k-mesh that avoids the points of high symmetry.", "This method can miss carriers that trap themselves on low-spin Co in its oxides, so it may miss one on Ru here, and a shallow level may in truth be deep.", "Only the nearest neighbours are listed, so longer bonds may be left out.", "The remaining notes are on the crystal's structure and ground state.", "A real form can lie above another if it is made at high pressure or temperature. DFT can also misrank two forms, as r²SCAN puts rutile above anatase, and hcp Co above bcc."], "caution": "The crystal's structure or ground state is in some doubt; see the notes after the results.", "values": {"host_band_gap_eV": 0.74, "stable_charges": [0, -1], "transition_levels": [{"charges": "0/-1", "above_valence_band_eV": 0.03, "below_conduction_band_eV": 0.71, "kind": "shallow acceptor"}], "formation_energy_with_fermi_level_at_valence_band_top_eV": {"0": 1.41, "-1": 1.43}, "formation_energy_with_fermi_level_in_mid_gap_eV": 1.06, "growth_for_these_energies": {"favours_the_defect": "most", "chemical_potentials_from_elements_at_0_K_eV": {"Sb": -0.11, "Te": -0.14}, "in_equilibrium_with": ["solid RuSbTe from our own calculations"]}}, "structure": {"cell": {"a": 6.442}, "sites": [["Ru", "4a", 0, 0, 0], ["Te", "8c", 0.3734, 0.3734, 0.3734]], "relaxed_in": "r²SCAN", "starting_structure": "a measured one from the Crystallography Open Database"}, "ground_state": {"method": "r²SCAN", "program": "our DFT code", "energy_above_hull_meV_per_atom": 11, "magnetic_order": "none"}, "notes_on_the_results": {"notes": ["Aligned by the mean electrostatic potential, HSE06's valence-band top lies 0.37 eV below r²SCAN's, and its conduction-band bottom 0.07 eV above r²SCAN's, whose gap is 0.30 eV with the supercell's settings. These values leave out spin–orbit coupling, which narrows the ground state's gap by 0.02 eV. Unless it is said below, a deep level stays put while those edges move, so its depth changes by that edge's shift.", "The level (0/−1) is shallow: no deeper state of its hole was found by a search that began in PBEsol, and a hydrogen-like model with a calculated band mass of 0.94 free-electron masses binds it by roughly 0.025 eV.", "At a charge of −1, it has 3 Ru at 2.68 Å and 1 Te at 2.81 Å, where Te had 3 Ru at 2.67 Å and 1 Te at 2.82 Å.", "The remaining notes are on the crystal's structure and ground state.", "The crystal lies 11 meV per atom above another structure of this formula, a measured one (COD 1528256) in space group Pnnm.", "In r²SCAN, a gap as narrow as this crystal's is often half the real one, or less."]}, "run_times": {"this_property": ["Our DFT code, r²SCAN single point (12 atoms, 32 k-points): 6 s on 4 vCPUs (AMD EPYC).", "Our DFT code, HSE06 single point with band energies (12 atoms, 54 k-points, bands at 2 k-points): 60 s on 16 vCPUs (AMD EPYC).", "Our DFT code, HSE06 single point (12 atoms, 54 k-points): 33 s on 16 vCPUs (AMD EPYC).", "Our DFT code, r²SCAN single point with band energies (12 atoms, 5×5×5 k-mesh, bands at 4 k-points): 8 s on 4 vCPUs (AMD EPYC).", "Our DFT code, r²SCAN DFPT permittivity and Born charges with their ground state (12 atoms, 32 k-points): 7.3 min on 4 vCPUs (AMD EPYC).", "Our DFT code, r²SCAN DFPT Γ-point phonons with their ground state (12 atoms, 32 k-points): 5.4 min on 16 vCPUs (AMD EPYC).", "pydefect, finite-size charge corrections, 7 runs: 2 to 3 s each on 4 vCPUs (AMD EPYC), summing to 18 s.", "Its runs, timed or not, include those on the perfect crystal, and any on an element, but not those behind its hull of competing phases."]}}